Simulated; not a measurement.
{"formula": "La3YCu2", "space_group": "Pmc2_1", "property": "plasma frequency and Fermi velocity", "method": {"name": "r²SCAN", "program": "The DFT code and BoltzTraP2 26.3.1", "known_error": "In our tests on 28 metals, its plasma frequencies missed the measured ones by 13% in the median and were mostly too high, most of all in the magnets Fe and FeSn, at 1.7 and 2.6 times the measured."}, "notes": ["BoltzTraP2 interpolated the bands from 735 irreducible k-points. The sums over the Fermi surface are at 300 K, without spin–orbit coupling. The plasma frequency is Drude's, unscreened. All electrons are taken to have one mean free path λ, which isn't calculated. Correlations that make electrons heavier are left out."], "values": {"plasma_frequency_eV": 2.66, "rms_fermi_velocity_1e5_m_per_s": 2.93, "resistivity_times_mean_free_path_1e-16_ohm_m2": 21.4, "lowest_plasma_frequency_eV": 1.84, "highest_plasma_frequency_eV": 3.03, "resistivity_times_mean_free_path_along_best_axis_1e-16_ohm_m2": 15.6, "resistivity_times_mean_free_path_along_worst_axis_1e-16_ohm_m2": 45.7}, "structure": {"cell": {"a": 5.062, "b": 9.162, "c": 7.096}, "sites": [["La", "2a", 0, 0.0856, 0], ["La", "2a", 0, 0.3427, 0.3613], ["La", "2b", 0.5, 0.1577, 0.6425], ["Y", "2b", 0.5, 0.4234, 0.0087], ["Cu", "2a", 0, 0.3549, 0.7745], ["Cu", "2b", 0.5, 0.16, 0.234]], "relaxed_in": "r²SCAN", "starting_structure": "a calculated one from the Alexandria database"}, "ground_state": {"method": "r²SCAN", "program": "dft", "energy_above_hull_meV_per_atom": 23, "magnetic_order": "none"}, "notes_on_the_results": {"notes": ["The plasma frequency is 3.03 eV along a, 2.94 along c and 1.84 along b, with a root mean square of 2.66. On their own k-mesh, these sums have 0.86 states per eV and atom at the Fermi level.", "The resistivity times λ is 15.6 × 10⁻¹⁶ Ω m² along a, 18.5 along c and 45.7 along b, with a harmonic mean of 21.4."]}, "run_times": {"this_property": ["r²SCAN single point with band energies, 7 runs (12 atoms, 144 k-points): from 29 s (bands at 52 k-points) to 1.9 min (bands at 735 k-points) on 16 vCPUs (Intel Xeon), summing to 7.8 min.", "BoltzTraP2, band interpolation and Boltzmann transport, 4 runs (12 atoms): from 2 s (9 bands, 52 irreducible k-points) to 5 s (10 bands, 735 irreducible k-points) on 4 vCPUs (Intel Xeon), summing to 12 s.", "Together these used 2.1 vCPU-hours."]}}